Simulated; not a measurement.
{"formula": "Sc3Mg", "space_group": "Immm", "property": "orbital make-up of the electronic states", "method": {"name": "r²SCAN, with Löwdin's projections of the states", "program": "our DFT code", "known_error": "In our tests on 61 crystals, our DFT code and VASP agreed within 0.05 eV on a centre and 1 point on a share nine times in ten, but another choice of orbitals often changes a share by 10 to 60% of itself, and typically moves a centre by 0.1 eV, or by 0.3 for an early metal's d and 0.7 for a metal's p."}, "notes": ["Our DFT code projects the states on free atoms' orbitals, made orthogonal by Löwdin's method, and our own script averages over energy, so counts and shares are approximate.", "A shell's centre is the mean energy of the middle 80% of its filled states, over all its element's atoms, and its marks are the means around their 10% and 90% points. Its count includes its share of the bonds, so a formally empty shell has one too.", "Energies are from the Fermi level, and states are counted down to −17 eV. A shell may have gaps between its marks, so its centre is a mean and needn't be a level. Weight in a distant band can pull a mark far out, and the centre too.", "Densities of states are of both spins, and are converged to about 5%, except beside narrow peaks and in dips. Those at the Fermi level are averaged over about 0.1 eV, so beside a steep edge they take in its tail.", "The rest of the states lies in shells that aren't named, such as most elements' outer s, or in no orbital, as between the atoms. Most metals' empty p shells aren't projected on, so their neighbours' counts and shares take in part of that weight.", "The d shell of Sc is wide enough to take in part of the neighbours' states, so its weight in the filled states and at the Fermi level can be too high."], "caution": "The crystal's structure or ground state is in some doubt; see the notes after the results.", "values": {"filled_shells": {"Sc 3d": {"electrons_per_atom": 1.9, "centre_eV": -0.8, "lower_mark_eV": -2.2, "upper_mark_eV": -0.2}}, "states_at_the_fermi_level_per_eV_per_atom": 0.94, "mean_states_per_eV_per_atom_in_ranges_from_the_fermi_level": {"−1.5 to 0 eV": 1.04, "−0.3 to 0 eV": 1.37, "0 to 0.3 eV": 1.05, "0 to 1.5 eV": 1.34}, "shares_at_the_fermi_level_percent": {"Sc 3d": 79, "the rest": 21}, "states_at_the_fermi_level_per_eV_per_atom_of_its_element": {"Sc 3d": 1.0}}, "structure": {"cell": {"a": 3.643, "b": 5.013, "c": 10.525}, "sites": [["Sc", "2a", 0, 0, 0], ["Sc", "4j", 0.5, 0, 0.2668], ["Mg", "2c", 0.5, 0.5, 0]], "relaxed_in": "r²SCAN", "starting_structure": "a calculated one from the Alexandria database"}, "ground_state": {"method": "r²SCAN", "program": "our DFT code", "energy_above_hull_meV_per_atom": 43, "magnetic_order": "none"}, "notes_on_the_results": {"notes": ["Within 1.5 eV of the Fermi level the density of states, per eV and atom and averaged over about 0.1 eV, is highest (2.35) at +1.45 eV. Within 1.5 eV of the Fermi level it is lowest (0.58) at the lower end of that range.", "The remaining notes are on the crystal's structure and ground state.", "Another structure of this formula, one from Alexandria in space group P4/mmm, lies 20 meV per atom below the crystal."]}, "run_times": {"this_property": ["Our DFT code, r²SCAN single point with density of states (4 atoms, 10×10×10 k-mesh, 19×19×19 k-mesh for the density of states): 22 s on 16 vCPUs (Intel Xeon)."]}}